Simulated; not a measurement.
{"formula": "Sr2La4As3N2", "space_group": "I4/mmm", "property": "electric field gradients and quadrupole couplings", "method": {"name": "r²SCAN+rVV10", "program": "dft", "known_error": "In our tests on 74 crystals, 83 quadrupole couplings of various elements lay typically 10% from the measured ones, and within 25% four times in five, though small ones can be far off."}, "notes": ["The gradients are for atoms at rest. Vzz is the tensor's principal value of largest size. A coupling is the size of eQVzz/h, for the isotope's tabulated quadrupole moment Q (Stone, IAEA, INDC(NDS)-0833, 2021). A site's number counts its element's sites in the structure's order."], "caution": "Some of these results are doubtful; see the notes after them.", "values": {"sites": {"Sr": {"Vzz_1e21_V_per_m2": -11.4, "asymmetry": 0.0, "isotope": "87Sr", "quadrupole_coupling_size_MHz": 84.1, "highest_NQR_line_MHz": 14.0}, "La": {"Vzz_1e21_V_per_m2": -27.2, "asymmetry": 0.3, "isotope": "139La", "quadrupole_coupling_size_MHz": 135, "highest_NQR_line_MHz": 28.7}, "As1": {"Vzz_1e21_V_per_m2": 1.07, "asymmetry": 0.0, "Vzz_axis": "along c", "isotope": "75As", "quadrupole_coupling_size_MHz": 8.07, "highest_NQR_line_MHz": 4.04}, "As2": {"Vzz_1e21_V_per_m2": -1.98, "asymmetry": 0.0, "Vzz_axis": "along c (towards a neighbouring Sr)", "isotope": "75As", "quadrupole_coupling_size_MHz": 14.9, "highest_NQR_line_MHz": 7.44}, "N": {"Vzz_1e21_V_per_m2": 2.16, "asymmetry": 0.0, "isotope": "14N", "quadrupole_coupling_size_MHz": 1.07, "highest_NQR_line_MHz": 0.802}}}, "structure": {"cell": {"a": 4.864, "c": 24.868}, "sites": [["Sr", "4e", 0, 0, 0.2995], ["La", "8g", 0, 0.5, 0.0834], ["As", "2a", 0, 0, 0], ["As", "4e", 0, 0, 0.172], ["N", "4e", 0, 0, 0.4007]], "relaxed_in": "r²SCAN+rVV10", "starting_structure": "a calculated one from the Alexandria database"}, "ground_state": {"method": "r²SCAN+rVV10", "program": "dft", "energy_above_hull_meV_per_atom": 70, "magnetic_order": "none"}, "notes_on_the_results": {"notes": ["At As1, a coarser mesh of k-points changes the gradient by 6%.", "By Löwdin's projections, As1's p orbital along the axis of Vzz holds 1.28 electrons, and the two across it 1.36 each on average; As2's p orbital along the axis of Vzz holds 1.35 electrons, and the two across it 1.35 each on average. These counts move charge from anions to cations, so they compare only between sites with like neighbours, and to about 0.03 electron. In our tests an imbalance of under 0.2 electron followed the gradient poorly.", "At Sr, La and N, a coarser mesh of k-points may change the gradient by up to a quarter, or by 0.04 × 10²¹ V/m² where it is small."]}, "run_times": {"this_property": ["r²SCAN+rVV10 single point with electric field gradients (11 atoms, 675 k-points): 14 s on 16 vCPUs (AMD EPYC).", "r²SCAN+rVV10 single point with electric field gradients (11 atoms, 288 k-points): 31 s on 4 vCPUs (AMD EPYC).", "r²SCAN+rVV10 single point (11 atoms, 288 k-points): 40 s on 4 vCPUs (AMD EPYC).", "Together these used 8.5 vCPU-minutes."]}}